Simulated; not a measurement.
{"formula": "InPSe3S", "space_group": "P1", "property": "infrared spectrum", "method": {"name": "r²SCAN+rVV10, from the harmonic vibrations at Γ and the Born charges, with the response to a field in r²SCAN", "program": "dft", "known_error": "In our tests of r²SCAN on 200 measured infrared and Raman lines of 41 crystals, half of the frequencies were within 1.6% and nine in ten within 7%, soft ones worst, but no intensity was compared with a measurement."}, "notes": ["By symmetry, the optical modes are 15A, seen in both Raman and infrared spectra.", "Only a few kinds of bond are examined in naming a mode's motion, so it may also stretch others.", "The lines are at their harmonic, transverse frequencies. Stability away from Γ wasn't calculated. Intensities are areas, averaged over directions and for a mole of the formula as it's written. A relative one has the largest as 100. Only the main shares of the kinetic energy are given.", "The remaining notes are on the crystal's structure and ground state.", "The gap in r²SCAN+rVV10 is typically 20 to 30% too narrow, by our tests."], "structure": {"cell": {"a": 5.828, "b": 5.89, "c": 6.224, "alpha": 118.25, "beta": 117.39, "gamma": 89.58}, "sites": [["In", "1a", 0, 0, 0], ["P", "1a", 0.7572, 0.2538, 0.4947], ["Se", "1a", 0.1302, 0.1786, 0.7487], ["Se", "1a", 0.4392, 0.8795, 0.2517], ["Se", "1a", 0.622, 0.5721, 0.7438], ["S", "1a", 0.8335, 0.3656, 0.2634]], "relaxed_in": "r²SCAN+rVV10", "starting_structure": "a calculated one from the Open Quantum Materials Database"}, "values": {"infrared_active_lines": 15, "strongest_line_cm-1": 517, "its_intensity_km_per_mol": 390, "total_intensity_km_per_mol": 1509, "highest_polar_longitudinal_frequency_cm-1": 537, "lines": [{"frequency_cm-1": 55, "symmetry": "A", "relative_intensity": 3, "raman_active": true, "kinetic_energy": "Se 83%", "motion": "turns PSe₃S groups"}, {"frequency_cm-1": 66, "symmetry": "A", "relative_intensity": 5, "raman_active": true, "kinetic_energy": "Se 69%, S 16%", "motion": "turns PSe₃S groups"}, {"frequency_cm-1": 88, "symmetry": "A", "relative_intensity": 14, "raman_active": true, "kinetic_energy": "Se 61%, In 39%"}, {"frequency_cm-1": 108, "symmetry": "A", "relative_intensity": 8, "raman_active": true, "kinetic_energy": "Se 47%, S 29%, In 20%"}, {"frequency_cm-1": 124, "symmetry": "A", "relative_intensity": 4, "raman_active": true, "kinetic_energy": "Se 56%, In 32%"}, {"frequency_cm-1": 144, "symmetry": "A", "relative_intensity": 10, "raman_active": true, "kinetic_energy": "S 37%, Se 29%, In 24%", "motion": "bends PSe₃S groups"}, {"frequency_cm-1": 170, "symmetry": "A", "relative_intensity": 2, "raman_active": true, "kinetic_energy": "Se 87%"}, {"frequency_cm-1": 184, "symmetry": "A", "relative_intensity": 1, "raman_active": true, "kinetic_energy": "Se 65%, S 23%", "motion": "bends PSe₃S groups"}, {"frequency_cm-1": 207, "symmetry": "A", "relative_intensity": 22, "raman_active": true, "kinetic_energy": "Se 77%, In 20%", "motion": "bends PSe₃S groups"}, {"frequency_cm-1": 220, "symmetry": "A", "relative_intensity": 30, "raman_active": true, "kinetic_energy": "Se 65%, In 32%", "motion": "stretches In–Se"}, {"frequency_cm-1": 265, "symmetry": "A", "relative_intensity": 11, "raman_active": true, "kinetic_energy": "Se 44%, S 40%", "motion": "stretches P–Se symmetrically"}, {"frequency_cm-1": 295, "symmetry": "A", "relative_intensity": 30, "raman_active": true, "kinetic_energy": "S 76%", "motion": "bends PSe₃S groups"}, {"frequency_cm-1": 410, "symmetry": "A", "relative_intensity": 79, "raman_active": true, "kinetic_energy": "P 82%, Se 16%", "motion": "stretches P–Se antisymmetrically"}, {"frequency_cm-1": 433, "symmetry": "A", "relative_intensity": 71, "raman_active": true, "kinetic_energy": "P 82%, Se 17%", "motion": "stretches P–Se antisymmetrically"}, {"frequency_cm-1": 517, "symmetry": "A", "relative_intensity": 100, "raman_active": true, "kinetic_energy": "P 59%, S 40%", "motion": "stretches P–S"}]}, "ground_state": {"method": "r²SCAN+rVV10", "program": "dft", "energy_above_hull_meV_per_atom": 23, "magnetic_order": "none"}, "notes_on_the_results": {"notes": ["The Born charges, as means over directions and each element's atoms, are 2.99 for In, 2.64 for P, −1.30 for Se and −1.72 for S. A line's dipole needn't follow from the mean Born charges, since their principal values run from −2.11 to −0.60 for Se and from −2.71 to −1.16 for S."]}, "run_times": {"this_property": ["r²SCAN+rVV10 finite-difference Γ-point phonons with their ground state (6 atoms, 5×5×5 k-mesh): 2.7 min on 16 vCPUs (Intel Xeon).", "r²SCAN DFPT permittivity and Born charges with their ground state (6 atoms, 5×5×5 k-mesh, further k-points of its own for the field's response): 21 s on 16 vCPUs (AMD EPYC).", "Together these used 49 vCPU-minutes."]}}